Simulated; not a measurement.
{"formula": "Pd5SbAs", "space_group": "P4/mmm", "property": "electric field gradients and quadrupole couplings", "method": {"name": "r²SCAN", "program": "dft", "known_error": "In our tests on 74 crystals, 83 quadrupole couplings of various elements lay typically 10% from the measured ones, and within 25% four times in five, though small ones can be far off."}, "notes": ["The gradients are for atoms at rest. Vzz is the tensor's principal value of largest size. A coupling is the size of eQVzz/h, for the isotope's tabulated quadrupole moment Q (Stone, IAEA, INDC(NDS)-0833, 2021). A site's number counts its element's sites in the structure's order.", "Spin–orbit coupling is left out, which can move the gradients at and beside Sb. In our tests it moved some heavy elements' by next to nothing, and Bi's in Bi₂Se₃ by over half."], "caution": "Some of these results are doubtful; see the notes after them.", "structure": {"cell": {"a": 4.043, "c": 7.035}, "sites": [["Pd", "1a", 0, 0, 0], ["Pd", "4i", 0, 0.5, 0.2893], ["Sb", "1c", 0.5, 0.5, 0], ["As", "1b", 0, 0, 0.5]], "relaxed_in": "r²SCAN", "starting_structure": "a calculated one from the Alexandria database"}, "values": {"sites": {"Pd1": {"Vzz_1e21_V_per_m2": null}, "Pd2": {"Vzz_1e21_V_per_m2": null}, "Sb": {"Vzz_1e21_V_per_m2": 2.15, "asymmetry": 0.0, "isotope": "121Sb", "quadrupole_coupling_size_MHz": 28.2, "highest_NQR_line_MHz": 8.45}, "As": {"Vzz_1e21_V_per_m2": 2.21, "asymmetry": 0.0, "Vzz_axis": "along c", "isotope": "75As", "quadrupole_coupling_size_MHz": 16.6, "highest_NQR_line_MHz": 8.29}}}, "ground_state": {"method": "r²SCAN", "program": "dft", "energy_above_hull_meV_per_atom": 13, "magnetic_order": "none"}, "notes_on_the_results": {"notes": ["In 10²¹ V/m², Vzz comes out as −4.4 (asymmetry 0.00) at Pd1 and −1.57 (asymmetry 0.59) at Pd2. That isn't given as a value, since it's what is left of large parts that cancel, on which our codes have disagreed.", "By Löwdin's projections, As's p orbital along the axis of Vzz holds 1.17 electrons, and the two across it 1.19 each on average. These counts move charge from anions to cations, so they compare only between sites with like neighbours, and to about 0.03 electron. In our tests an imbalance of under 0.2 electron followed the gradient poorly.", "At Sb, a coarser mesh of k-points may change the gradient by up to a quarter, or by 0.04 × 10²¹ V/m² where it is small.", "The remaining notes are on the crystal's structure and ground state.", "Learned potentials relaxed some other structures of this formula and put them higher, and DFT didn't calculate them, so one may still be lower."]}, "run_times": {"this_property": ["r²SCAN single point with electric field gradients (7 atoms, 3,200 k-points): 14 s on 16 vCPUs (AMD EPYC).", "r²SCAN single point with electric field gradients (7 atoms, 1,536 k-points): 23 s on 4 vCPUs (AMD EPYC).", "r²SCAN single point (7 atoms, 720 k-points): 23 s on 4 vCPUs (AMD EPYC).", "Together these used 6.8 vCPU-minutes."]}}